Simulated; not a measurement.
{"formula": "Fe3GaAl2", "space_group": "Pmmm", "property": "electric field gradients and quadrupole couplings", "method": {"name": "r²SCAN", "program": "dft", "known_error": "In our tests on 74 crystals, none a known magnet or with a U, 83 quadrupole couplings lay typically 10% from the measured ones, but small ones can be far off, and in four salts with nearly degenerate d orbitals Fe's Mössbauer splittings were mostly 1.6 to 3 times too large."}, "notes": ["The gradients are for atoms at rest. Vzz is the tensor's principal value of largest size. A coupling is the size of eQVzz/h, for the isotope's tabulated quadrupole moment Q (Stone, IAEA, INDC(NDS)-0833, 2021). A site's number counts its element's sites in the structure's order.", "The gradients are those of the magnetic state, whose order, uneven filling of the orbitals or slight distortion can give a site a gradient or an asymmetry that the structure's symmetry forbids. Where it makes a site's atoms differ, the largest is given. An NQR line leaves out the hyperfine field of that order, which would split it.", "The remaining notes are on the crystal's structure and ground state.", "r²SCAN puts the magnetic metals Cr, Fe and Co too low in energy beside many of their compounds, so one that has been made can seem unstable, most of all where that element is among its competing phases.", "r²SCAN can give a metal moments that are too large, or that the real one lacks, and can choose the wrong order."], "caution": "Some of these results are doubtful; see the notes after them.", "values": {"sites": {"Fe1": {"Vzz_1e21_V_per_m2": -1.51, "asymmetry": 0.12}, "Fe2": {"Vzz_1e21_V_per_m2": -1.15, "asymmetry": 0.42}, "Ga": {"Vzz_1e21_V_per_m2": -4.28, "asymmetry": 0.59, "isotope": "69Ga", "quadrupole_coupling_size_MHz": 17.7, "highest_NQR_line_MHz": 9.35}, "Al": {"Vzz_1e21_V_per_m2": -1.17, "asymmetry": 0.36, "Vzz_axis": "along b", "isotope": "27Al", "quadrupole_coupling_size_MHz": 4.15, "highest_NQR_line_MHz": 1.22}}}, "structure": {"cell": {"a": 2.735, "b": 3.383, "c": 8.187}, "sites": [["Fe", "1a", 0, 0, 0], ["Fe", "2q", 0, 0, 0.3342], ["Ga", "1h", 0.5, 0.5, 0.5], ["Al", "2t", 0.5, 0.5, 0.1663]], "relaxed_in": "r²SCAN", "starting_structure": "a calculated one from the Alexandria database"}, "ground_state": {"method": "r²SCAN", "program": "dft", "energy_above_hull_meV_per_atom": 42, "magnetic_order": "antiferromagnetic"}, "notes_on_the_results": {"notes": ["By Löwdin's projections, Al's p orbital along the axis of Vzz holds 0.93 electrons, and the two across it 0.78 each on average. These counts move charge from anions to cations, so they compare only between sites with like neighbours, and to about 0.03 electron. In our tests an imbalance of under 0.2 electron followed the gradient poorly.", "At Fe1, Fe2 and Ga, a coarser mesh of k-points may change the gradient by up to a quarter, or by 0.04 × 10²¹ V/m² where it is small.", "The remaining notes are on the crystal's structure and ground state.", "The crystal's relaxation began in space group P4/mmm with 6 atoms in the primitive cell, and didn't keep that symmetry.", "Against the structure on which the magnetic orders were first compared, the lowest one's relaxation strains the crystal by up to 11.8%."]}, "run_times": {"this_property": ["r²SCAN single point with electric field gradients, 2 runs (12 atoms, spin-polarised): 19 s (540 k-points) and 30 s (1,296 k-points) on 16 vCPUs (AMD EPYC).", "r²SCAN single point (12 atoms, 540 k-points, spin-polarised): 20 s on 16 vCPUs (AMD EPYC).", "Together these used 18 vCPU-minutes."]}}